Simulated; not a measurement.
{"formula": "CeGdO2I2", "space_group": "P4mm", "property": "refractive index and optical absorption", "method": {"name": "r²SCAN+rVV10 by independent particles, moved to HSE06's gap, without excitons, local fields, phonons or spin–orbit coupling", "program": "dft", "known_error": "We have no test on magnets, and in our tests on 54 other crystals with direct gaps over 1.2 eV, it missed the refractive index measured below the gap by 3% on average."}, "notes": ["Spin–orbit coupling, which is left out, splits a partly filled f shell, and may change the gap and this spectrum markedly.", "The onsets share the error of HSE06's gap. We have no test on such magnets, and in our tests on 44 magnetic insulators of 3d metals HSE06 missed the measured gap by 0.7 eV on average.", "The remaining notes are on the crystal's structure and ground state.", "r²SCAN leaves the 4f electron of trivalent Ce at the Fermi level, which can make an insulator a metal. A partly filled 4f shell has several states in r²SCAN, and a calculation can end in one that is up to 0.1 eV per atom above the lowest.", "Beside the open 4f shell of trivalent Ce, Eu or Yb, the gap in r²SCAN+rVV10 usually opens at the 4f levels, and was 4 to 8 times too narrow in our tests on five oxides.", "r²SCAN+rVV10 can choose the wrong magnetic order, or give one to a crystal that really has none."], "caution": "Some of these results are doubtful; see the notes after them.", "structure": {"cell": {"a": 4.034, "c": 9.175}, "sites": [["Ce", "1a", 0, 0, 0], ["Gd", "1b", 0.5, 0.5, 0.25], ["O", "2c", 0.5, 0, 0.1309], ["I", "1a", 0, 0, 0.4524], ["I", "1b", 0.5, 0.5, 0.7948]], "relaxed_in": "r²SCAN+rVV10", "starting_structure": "a calculated one from the Open Quantum Materials Database"}, "values": {"refractive_index_at_long_wavelengths": 1.98, "electronic_permittivity": 3.92, "refractive_index_at_589_nm": 2.01, "refractive_index_at_589_nm_by_polarisation": {"across c": 2.04, "along c": 1.96}, "birefringence_at_long_wavelengths": 0.084, "birefringence_at_589_nm": 0.09, "abbe_number": 43, "onset_of_direct_absorption_at_1_per_μm_eV": 4.15, "onset_above_band_gap_eV": 0.55, "onset_of_direct_absorption_at_10_per_μm_eV": 6.47, "direct_absorption_at_589_nm_per_μm": 0, "efficiency_of_an_ideal_solar_cell_0.5_μm_thick_by_direct_absorption_percent": 0.1}, "ground_state": {"method": "r²SCAN+rVV10", "program": "dft", "energy_above_hull_meV_per_atom": 8, "magnetic_order": "antiferromagnetic"}, "notes_on_the_results": {"notes": ["Every transition is moved up by 2.83 eV, which makes the least direct gap 3.60 eV, as in HSE06. That is also its band gap.", "The transition across r²SCAN+rVV10's least direct gap is forbidden or nearly so: its Kane energy 2|p|²/m is under 0.01 eV. No transition at that point up to 3.0 eV higher has a mean Kane energy of 1 eV.", "Direct absorption that is under 1 per μm, but can still matter in a thick piece, begins at the least direct gap of 3.60 eV.", "Some polarisation reaches 1 per μm at 4.06 eV, and each has done so by 4.47 eV. But they don't all reach it at once until 6.28 eV. By axis, it is first reached at 4.08 eV across c and 4.19 eV along c.", "Up to 11 eV, the mean ε₂, smoothed by 0.1 eV, has a peak of 8.0 at 9.7 eV.", "The shift exceeds the gap that it corrects, so the strength of the absorption near the edge is uncertain. Where that absorption is strong, the index is uncertain too, even at long wavelengths. In a magnet one shift for all transitions is crude, and those within an ion's own shell, which colour many such crystals, are missing. Its magnetic order, with its orbitals, has less symmetry than the given structure, and so adds to any difference between polarisations. Domains, or warmth, would average that part out. Local fields would lower the index and the absorption most for light polarised perpendicular to its layers. In our tests on four layered semiconductors, that index less the one within the layers was 0.2 to 0.6 too high, so a large birefringence may be half the real one, and a small one many times too small or of the wrong sign. If p, d or f levels of I form a band edge, spin–orbit coupling mixes them, which can brighten a weak or forbidden transition, though not one that parity forbids, and can shrink the spread between polarisations. r²SCAN+rVV10 misplaces the f levels of Ce and Gd, so the transitions from or to them are unreliable.", "The order of its spins splits polarisations that the given structure makes alike, so the spread of the onsets is unsure, and the birefringence may owe something to that order."]}, "run_times": {"this_property": ["HSE06 single point with band energies, with its SCF unconverged, 2 runs (12 atoms, 30 k-points, bands at 8 k-points, spin-polarised): 67 to 98 s each on 16 vCPUs.", "PBEsol+U single point, 3 runs (12 atoms, 8 k-points, spin-polarised): 12 to 83 s each on 4 vCPUs (AMD EPYC), summing to 1.9 min.", "PBEsol+U search for the lowest filling of the orbitals (12 atoms, 8 k-points, spin-polarised, light settings): 43 s on 4 vCPUs (AMD EPYC).", "HSE06 single point with band energies (12 atoms, 30 k-points, bands at 8 k-points, spin-polarised): 8.3 min on 16 vCPUs (Intel Xeon).", "r²SCAN+rVV10 single point with independent-particle optics, 2 runs (12 atoms, 126 k-points, spin-polarised): 1.9 min (1 k-point for the optics, 67 empty bands) and 15 min (103 empty bands, k·p interpolation between the k-points) on 16 vCPUs.", "Together these used 7.6 vCPU-hours."]}}